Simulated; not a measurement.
{"material": "amorphous SiO₂/largely crystalline HfO₂ with an oxide layer of Ca, at 3.6×10¹⁴ cations/cm²", "family": "thinner and thicker dipole layers between amorphous silica and largely crystalline hafnia", "design": {"dopant": "Ca", "codopant": null, "share": 50, "cations": 4}, "added_cations_1e14_per_cm2": {"Ca": 3.63}, "method": "Learned potentials made this structure. NEP89 quenched the two films, and PET-MAD relaxed them, and then, with every mass set to 25 u, melted the middle of the stack at 5000 K, held it at 3200 K for 4.5 ps, cooled it to 1400 K in 9 ps and then to 100 K, and relaxed it. r²SCAN at 500 eV (PAW, Γ point, dipole correction) then relaxed it for up to 12 steps, towards 0.12 eV/Å. Atoms tagged 0 stayed where the potentials put them, and those tagged 2 moved as one body. The undoped stacks' and crystalline oxides' values were calculated beforehand in the DFT code, with the same PAW files. A threshold shift is the vacuum step of a blank, which is the same stack with a layer of HfO₂, less this stack's. The blank's layer has as many cations as this one. What HSE06 adds to the blank is taken from a blank with eight. No cell was tested for whether bonds still join the silica to the hafnia.", "check_against_measurements": "At this dose the method failed its check. With La, Al and Y, mean shifts from the blank were 0.165 V off, where predicting no shift gives 0.166, though the three came out in the measured order. From the stack with no layer, which wasn't the check's zero, they were 0.05 V off. The measured values were interpolated or scaled from other doses, and the other elements and quantities are unchecked at this one. No measured shift was compared for Ca.", "limits": "There is no silicon channel, gate metal or fixed charge, and the layer was put at the interface by hand. The potentials have no explicit long-range electrostatics. PET-MAD's energies favour large dipoles more than r²SCAN's do, so it probably exaggerates differences between layers. The slab's free faces can set its gap. The melt's height is fixed by an assumed volume for each oxide, which the added thickness mostly repeats.", "note": "This is one small glass. Its step scatters from glass to glass by 0.6 to 1.2 V, depending on the layer, so only the mean of many is a prediction. A state's shares are as the DFT code divides it among the atoms, and another division would give other shares.", "zero_of_the_shifts": "The blank only adds HfO₂ to HfO₂, which should shift nothing, yet its vacuum step lies 0.21 ± 0.05 V from that of the stack with no layer, for an unknown cause. So the zero of these shifts is unsure by about that much, and those from the blank were mostly more negative than the measured ones.", "threshold_shift_of_all_cells_V": {"mean": -0.455, "standard_error": 0.08, "cells": 128, "mean_from_the_stack_with_no_layer": -0.241}, "r2SCAN": {"vacuum_step_hafnia_less_silica_eV": -1.284, "slab_gap_eV": 4.324, "highest_filled_state_shares": {"O": 0.94, "Si": 0.03, "Hf": 0.01, "Ca": 0.01}, "lowest_empty_state_shares": {"O": 0.39, "Si": 0.0, "Hf": 0.61, "Ca": 0.0}, "threshold_shift_V": -0.329, "largest_force_left_eV_per_angstrom": 0.119, "dopants": {"Ca": {"effective_coordination_number": 4.62, "oxygen_bond_angstrom": 2.345, "share_of_its_oxygens_on_Si": 0.61, "share_of_its_oxygens_on_Hf": 0.5}}, "Si_O_Si_bridges": 44, "oxygens_on_one_Si": 8, "O_O_bonds": 0}, "structure_from_the_learned_potentials": {"cell_angstrom": [10.5, 10.5, 28.0], "elements": "O O O O O O Si O O O O Si O Si O O O O O O Si Si O O O Si O O Si Si O O Si O O O Si Si O O O Si O Si O Si O O O O O Si Si Si O O Si Si O Si O Si O Si O O O Si O O O Si O Hf Hf O O Hf O Hf Hf O O Hf O O Hf O O O O O Hf Hf Hf O O O O O O Hf O Hf O O O Hf O Hf O Hf Hf Hf O O Hf O O O O O O Hf O O O O O O O O Hf O O O Hf Hf O O Hf Hf O O Ca O O O Ca Ca Ca O", "tags": "01110010100100101010101110010100001011001011010001100111001001001101110112221122112222222111111122212222122211122111112121111222112112212122211111111111", "positions_angstrom": [[5.513, 0.102, 5.757], [9.493, 0.71, 10.054], [3.075, 5.915, 13.074], [6.632, 7.298, 10.471], [1.048, 9.253, 6.521], [4.401, 6.578, 8.645], [4.308, 3.683, 9.859], [0.268, 1.223, 5.716], [9.066, 9.927, 14.978], [9.171, 1.807, 7.702], [7.974, 6.078, 5.588], [7.85, 0.208, 14.219], [6.774, 4.021, 6.566], [9.333, 6.546, 8.33], [8.015, 0.018, 12.537], [2.059, 8.61, 8.834], [8.84, 8.845, 10.863], [5.366, 3.629, 8.648], [9.219, 6.504, 9.918], [2.837, 3.448, 9.208], [5.296, 7.601, 9.565], [8.251, 4.642, 6.366], [4.169, 5.007, 10.805], [6.19, 6.804, 13.841], [6.39, 10.127, 14.566], [6.03, 10.327, 8.771], [4.247, 4.987, 6.603], [6.325, 0.405, 10.279], [10.263, 1.562, 8.855], [2.569, 8.249, 10.346], [8.074, 7.434, 7.775], [4.642, 2.486, 6.349], [9.298, 1.867, 6.082], [9.106, 3.44, 5.644], [0.043, 0.108, 12.323], [2.879, 0.58, 6.256], [5.658, 1.404, 11.487], [2.768, 5.503, 11.589], [4.71, 0.629, 8.23], [7.489, 8.835, 5.661], [2.28, 0.412, 13.504], [4.408, 0.924, 6.64], [2.103, 6.762, 10.742], [1.674, 0.304, 12.042], [7.22, 0.104, 7.718], [7.038, 3.058, 13.8], [5.75, 8.758, 8.534], [9.016, 5.047, 7.756], [2.831, 7.26, 6.7], [1.875, 1.608, 11.077], [2.081, 9.443, 11.274], [1.318, 0.357, 6.636], [1.547, 7.996, 7.427], [1.678, 3.048, 10.323], [6.628, 2.469, 12.327], [1.711, 4.248, 11.414], [7.268, 7.373, 6.342], [4.265, 6.544, 7.023], [8.727, 6.856, 14.845], [5.257, 3.793, 7.035], [1.049, 0.831, 8.173], [7.692, 6.206, 13.773], [5.643, 7.14, 6.381], [7.098, 10.354, 6.106], [4.639, 2.416, 10.776], [4.227, 8.249, 10.612], [0.276, 7.023, 7.71], [9.217, 10.336, 11.411], [8.323, 6.695, 12.339], [0.276, 2.945, 9.521], [8.124, 0.929, 5.444], [8.249, 7.336, 10.896], [9.233, 1.966, 18.842], [0.434, 1.883, 22.125], [0.434, 7.138, 22.124], [5.686, 3.036, 22.547], [0.904, 10.167, 16.709], [5.772, 3.542, 16.916], [9.188, 8.287, 22.548], [9.185, 9.723, 21.02], [0.405, 0.759, 18.358], [3.879, 7.377, 16.668], [2.179, 8.285, 22.55], [7.434, 7.139, 22.128], [7.433, 0.634, 20.539], [3.933, 0.633, 20.537], [2.184, 4.472, 21.027], [5.684, 8.287, 22.556], [9.184, 5.845, 22.497], [5.649, 4.671, 18.768], [4.648, 2.019, 17.357], [2.136, 7.205, 18.613], [5.62, 8.656, 17.243], [2.145, 8.631, 17.183], [7.649, 0.574, 18.455], [9.314, 9.964, 18.878], [7.437, 3.36, 20.732], [3.934, 5.885, 20.542], [0.437, 5.876, 20.544], [7.453, 9.63, 17.086], [0.436, 3.35, 20.734], [3.933, 7.136, 22.128], [5.681, 0.596, 22.494], [2.183, 9.721, 21.018], [2.146, 1.93, 18.439], [0.434, 8.6, 20.725], [2.187, 5.843, 22.498], [5.686, 4.476, 21.022], [7.725, 4.536, 13.753], [3.79, 0.674, 18.441], [0.345, 4.68, 16.966], [5.684, 9.724, 21.024], [9.188, 4.474, 21.026], [7.322, 6.108, 18.352], [6.968, 7.27, 16.658], [9.034, 7.19, 18.2], [2.008, 3.389, 17.019], [5.664, 10.15, 18.846], [2.182, 3.032, 22.555], [8.045, 1.873, 14.415], [3.934, 3.359, 20.738], [2.464, 2.466, 15.416], [2.239, 4.704, 18.847], [3.844, 5.996, 18.367], [3.908, 4.644, 16.752], [9.183, 0.593, 22.492], [3.935, 8.607, 20.739], [0.433, 0.626, 20.54], [0.446, 7.574, 16.691], [9.145, 4.758, 18.933], [7.433, 5.886, 20.544], [0.119, 2.19, 16.776], [8.891, 8.193, 16.283], [9.184, 3.035, 22.552], [5.682, 5.845, 22.496], [3.887, 9.9, 16.838], [7.434, 1.89, 22.121], [0.343, 6.165, 18.328], [7.433, 8.607, 20.737], [2.183, 0.591, 22.49], [3.933, 1.886, 22.123], [9.1, 3.394, 17.438], [2.155, 9.867, 18.892], [4.908, 0.433, 12.486], [4.353, 5.854, 14.751], [5.75, 3.22, 14.834], [7.526, 4.684, 16.882], [7.322, 2.185, 17.26], [5.791, 8.892, 12.705], [0.58, 0.951, 14.888], [4.15, 1.148, 14.607], [5.551, 7.302, 18.727]]}, "structure_after_r2SCAN": {"cell_angstrom": [10.5, 10.5, 28.0], "elements": "O O O O O O Si O O O O Si O Si O O O O O O Si Si O O O Si O O Si Si O O Si O O O Si Si O O O Si O Si O Si O O O O O Si Si Si O O Si Si O Si O Si O Si O O O Si O O O Si O Hf Hf O O Hf O Hf Hf O O Hf O O Hf O O O O O Hf Hf Hf O O O O O O Hf O Hf O O O Hf O Hf O Hf Hf Hf O O Hf O O O O O O Hf O O O O O O O O Hf O O O Hf Hf O O Hf Hf O O Ca O O O Ca Ca Ca O", "tags": "01110010100100101010101110010100001011001011010001100111001001001101110112221122112222222111111122212222122211122111112121111222112112212122211111111111", "positions_angstrom": [[5.513, 0.102, 5.757], [9.469, 0.692, 10.019], [3.047, 5.949, 13.024], [6.63, 7.272, 10.446], [1.048, 9.253, 6.521], [4.401, 6.578, 8.645], [4.31, 3.655, 9.857], [0.268, 1.223, 5.716], [9.036, 9.862, 14.888], [9.171, 1.807, 7.702], [7.974, 6.078, 5.588], [7.818, 0.148, 14.15], [6.774, 4.021, 6.566], [9.333, 6.546, 8.33], [7.984, -0.034, 12.478], [2.059, 8.61, 8.834], [8.832, 8.821, 10.806], [5.366, 3.629, 8.648], [9.244, 6.477, 9.912], [2.837, 3.448, 9.208], [5.293, 7.6, 9.556], [8.251, 4.642, 6.366], [4.186, 4.969, 10.817], [6.193, 6.726, 13.739], [6.361, 10.064, 14.5], [6.03, 10.327, 8.771], [4.247, 4.987, 6.603], [6.338, 0.377, 10.27], [10.263, 1.562, 8.855], [2.564, 8.2, 10.327], [8.074, 7.434, 7.775], [4.642, 2.486, 6.349], [9.298, 1.867, 6.082], [9.106, 3.44, 5.644], [0.017, 0.094, 12.276], [2.879, 0.58, 6.256], [5.641, 1.359, 11.454], [2.767, 5.472, 11.558], [4.71, 0.629, 8.23], [7.489, 8.835, 5.661], [2.262, 0.286, 13.465], [4.408, 0.924, 6.64], [2.111, 6.697, 10.662], [1.659, 0.24, 12.002], [7.22, 0.104, 7.718], [7.035, 2.997, 13.709], [5.75, 8.758, 8.534], [9.016, 5.047, 7.756], [2.831, 7.26, 6.7], [1.881, 1.551, 11.051], [2.017, 9.359, 11.26], [1.318, 0.357, 6.636], [1.547, 7.996, 7.427], [1.693, 3.008, 10.325], [6.651, 2.413, 12.237], [1.735, 4.194, 11.428], [7.268, 7.373, 6.342], [4.265, 6.544, 7.023], [8.734, 6.766, 14.764], [5.257, 3.793, 7.035], [1.049, 0.831, 8.173], [7.695, 6.131, 13.695], [5.643, 7.14, 6.381], [7.098, 10.354, 6.106], [4.616, 2.367, 10.747], [4.219, 8.231, 10.611], [0.276, 7.023, 7.71], [9.193, 10.31, 11.363], [8.337, 6.651, 12.284], [0.278, 2.93, 9.543], [8.124, 0.929, 5.444], [8.251, 7.312, 10.859], [9.191, 1.853, 18.658], [0.386, 1.76, 21.942], [0.387, 7.015, 21.94], [5.639, 2.913, 22.364], [0.874, 10.072, 16.531], [5.72, 3.44, 16.774], [9.14, 8.164, 22.365], [9.137, 9.6, 20.836], [0.364, 0.651, 18.181], [3.859, 7.283, 16.502], [2.131, 8.162, 22.366], [7.386, 7.016, 21.945], [7.386, 0.51, 20.356], [3.886, 0.51, 20.353], [2.136, 4.349, 20.843], [5.637, 8.164, 22.373], [9.137, 5.722, 22.314], [5.608, 4.554, 18.605], [4.586, 1.914, 17.176], [2.108, 7.098, 18.43], [5.579, 8.554, 17.086], [2.109, 8.523, 16.997], [7.605, 0.469, 18.291], [9.279, 9.848, 18.687], [7.39, 3.237, 20.549], [3.886, 5.762, 20.358], [0.39, 5.753, 20.361], [7.41, 9.523, 16.947], [0.388, 3.227, 20.551], [3.886, 7.012, 21.945], [5.634, 0.472, 22.31], [2.135, 9.597, 20.835], [2.104, 1.816, 18.27], [0.386, 8.477, 20.542], [2.139, 5.72, 22.315], [5.638, 4.353, 20.839], [7.737, 4.464, 13.652], [3.739, 0.565, 18.261], [0.3, 4.587, 16.788], [5.636, 9.601, 20.841], [9.14, 4.351, 20.842], [7.283, 6.0, 18.182], [6.935, 7.174, 16.512], [8.994, 7.078, 18.062], [1.958, 3.29, 16.861], [5.607, 10.041, 18.668], [2.134, 2.909, 22.371], [8.026, 1.812, 14.348], [3.887, 3.235, 20.554], [2.422, 2.411, 15.247], [2.192, 4.596, 18.669], [3.804, 5.898, 18.202], [3.874, 4.553, 16.6], [9.135, 0.47, 22.309], [3.887, 8.484, 20.556], [0.386, 0.503, 20.357], [0.403, 7.481, 16.556], [9.099, 4.638, 18.75], [7.385, 5.763, 20.361], [0.088, 2.096, 16.621], [8.868, 8.116, 16.18], [9.137, 2.912, 22.368], [5.635, 5.722, 22.313], [3.842, 9.819, 16.638], [7.387, 1.766, 21.938], [0.306, 6.055, 18.156], [7.386, 8.484, 20.554], [2.135, 0.468, 22.307], [3.885, 1.762, 21.939], [9.047, 3.285, 17.26], [2.114, 9.748, 18.704], [4.889, 0.382, 12.44], [4.364, 5.773, 14.647], [5.721, 3.154, 14.696], [7.474, 4.582, 16.704], [7.252, 2.087, 17.131], [5.773, 8.83, 12.653], [0.522, 0.89, 14.744], [4.109, 1.037, 14.562], [5.508, 7.191, 18.567]]}, "run_times": ["melt and quench of 2 cells with the learned potential PET-MAD, 64 runs (152 atoms): 1,801 to 5,402 s each on 4 vCPUs (AMD EPYC, Intel Xeon).", "r²SCAN relaxation, 128 runs (152 atoms): 85 to 883 s each on 16 vCPUs (AMD EPYC, Intel Xeon).", "HSE06 single point, 4 runs (152 atoms): 352 to 643 s each on 16 vCPUs (AMD EPYC, Intel Xeon)."]}